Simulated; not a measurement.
{"formula": "Lu2OsPd", "space_group": "P4/mmm", "property": "orbital make-up of the electronic states", "method": {"name": "r²SCAN, with Löwdin's projections of the states", "program": "our DFT code", "known_error": "In our tests on 61 crystals, our DFT code and VASP agreed within 0.05 eV on a centre and 1 point on a share nine times in ten, but another choice of orbitals often changes a share by 10 to 60% of itself, and typically moves a centre by 0.1 eV, or by 0.3 for an early metal's d and 0.7 for a metal's p."}, "notes": ["Our DFT code projects the states on free atoms' orbitals, made orthogonal by Löwdin's method, and our own script averages over energy, so counts and shares are approximate.", "A shell's centre is the mean energy of the middle 80% of its filled states, over all its element's atoms, and its marks are the means around their 10% and 90% points. Its count includes its share of the bonds, so a formally empty shell has one too.", "Energies are from the Fermi level, and states are counted down to −12 eV, or −17 for Lu 5d. A shell may have gaps between its marks, so its centre is a mean and needn't be a level. Weight in a distant band can pull a mark far out, and the centre too.", "Densities of states are of both spins, and are converged to about 5%, except beside narrow peaks and in dips. Those at the Fermi level are averaged over about 0.1 eV, so beside a steep edge they take in its tail.", "The rest of the states lies in shells that aren't named, such as most elements' outer s, or in no orbital, as between the atoms. Most metals' empty p shells aren't projected on, so their neighbours' counts and shares take in part of that weight.", "The d shell of Lu is wide enough to take in part of the neighbours' states, so its weight in the filled states and at the Fermi level can be too high.", "r²SCAN puts Lu's filled 4f levels too high, so their centre is too shallow.", "These states are calculated without spin–orbit coupling, which would split Lu 4f and Os 5d."], "caution": "The crystal's structure or ground state is in some doubt; see the notes after the results.", "structure": {"cell": {"a": 3.372, "c": 6.693}, "sites": [["Lu", "2g", 0, 0, 0.2389], ["Os", "1c", 0.5, 0.5, 0], ["Pd", "1d", 0.5, 0.5, 0.5]], "relaxed_in": "r²SCAN", "starting_structure": "a calculated one from the Alexandria database"}, "values": {"filled_shells": {"Lu 5d": {"electrons_per_atom": 2.2, "centre_eV": -2.57, "lower_mark_eV": -4.5, "upper_mark_eV": -0.7}, "Lu 4f": {"electrons_per_atom": 14.0, "centre_eV": -4.28, "lower_mark_eV": -4.4, "upper_mark_eV": -4.2}, "Os 5d": {"electrons_per_atom": 7.1, "centre_eV": -1.99, "lower_mark_eV": -3.7, "upper_mark_eV": -1.0}, "Pd 4d": {"electrons_per_atom": 9.3, "centre_eV": -3.53, "lower_mark_eV": -4.5, "upper_mark_eV": -2.3}}, "states_at_the_fermi_level_per_eV_per_atom": 0.26, "mean_states_per_eV_per_atom_in_ranges_from_the_fermi_level": {"−1.5 to 0 eV": 0.74, "−0.3 to 0 eV": 0.21, "0 to 0.3 eV": 0.35, "0 to 1.5 eV": 0.46}, "shares_at_the_fermi_level_percent": {"Lu 5d": 40, "Os 5d": 20, "Pd 4d": 11, "the rest": 28}, "states_at_the_fermi_level_per_eV_per_atom_of_its_element": {"Lu 5d": 0.21, "Lu 4f": 0.002, "Os 5d": 0.22, "Pd 4d": 0.11}}, "ground_state": {"method": "r²SCAN", "program": "our DFT code", "energy_above_hull_meV_per_atom": 0, "magnetic_order": "none"}, "notes_on_the_results": {"notes": ["Within 1.5 eV of the Fermi level the density of states, per eV and atom and averaged over about 0.1 eV, is highest (1.36) at −1.35 eV. It stays above half of that from −2.48 to −0.78 eV, which reaches beyond those 1.5 eV. Within 1.5 eV of the Fermi level it is lowest (0.21) at −0.10 eV.", "The remaining notes are on the crystal's structure and ground state.", "Learned potentials relaxed some other structures of this formula and put them higher, and DFT didn't calculate them, so one may still be lower."]}, "run_times": {"this_property": ["Our DFT code, r²SCAN single point with density of states (4 atoms, 726 k-points, 3,610-point k-mesh for the density of states): 42 s on 4 vCPUs (Intel Xeon)."]}}